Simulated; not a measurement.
{"formula": "Nb2CoIr5", "space_group": "Amm2", "property": "magnetocrystalline anisotropy and orbital moments", "method": {"name": "r²SCAN with spin–orbit coupling, in the projected form, by second variation, summed by tetrahedra", "program": "dft", "known_error": "On 20 ferromagnetic metals in our tests, given their measured structures and orders, it had the measured easy direction for 16 and the anisotropy constant within a factor of two for 10, but another order can reverse its sign. r²SCAN has no unique form for spins that can tilt. On 60 random magnets with small cells, in the DFT code but with smearing, older PAW data and coarser k-meshes, the spin–orbit part in its multicollinear form, which we trust less, differed from the projected form's by a median of 21%, and had the other sign for 6. In the projected form, second variation came within 10% of self-consistent runs for 56 of the 58 of those that had both."}, "notes": ["With so heavy an element, second variation can be a third off a self-consistent result.", "The anisotropy is for 0 K, and includes the dipolar energy. We haven't tested the orbital moments against measurements.", "An element's sites are numbered as they come in the structure.", "The remaining notes are on the crystal's structure and ground state.", "r²SCAN puts the magnetic metals Cr, Fe and Co too low in energy beside many of their compounds, so one that has been made can seem unstable, most of all where that element is among its competing phases.", "r²SCAN can give a metal moments that are too large, or that the real one lacks, and can choose the wrong order."], "values": {"anisotropy_constant_MJ_per_m3": 0.42, "anisotropy_energy_meV_per_magnetic_atom": 0.3, "easy_axis": "c", "hard_axis": "a", "direction_is_clear_of_the_k_point_error": true, "orbital_moments_μB": {"spins along c": {"Nb1": 0.003, "Nb2": -0.001, "Co": 0.05, "Ir2": 0.004}, "spins along b": {"Nb1": 0.002, "Nb2": -0.01, "Co": 0.04, "Ir2": 0.017}}}, "structure": {"cell": {"a": 4.417, "b": 5.518, "c": 9.52}, "sites": [["Nb", "2a", 0, 0, 0], ["Nb", "2b", 0.5, 0, 0.3342], ["Co", "2a", 0, 0, 0.5015], ["Ir", "2b", 0.5, 0, 0.8283], ["Ir", "4d", 0, 0.2448, 0.7484], ["Ir", "4e", 0.5, 0.242, 0.5805]], "relaxed_in": "r²SCAN", "starting_structure": "a calculated one from the Open Quantum Materials Database"}, "ground_state": {"method": "r²SCAN", "program": "dft", "energy_above_hull_meV_per_atom": 8, "magnetic_order": "antiferromagnetic"}, "notes_on_the_results": {"notes": ["In the calculated order, spins are parallel out to 4.42 Å, and opposed in all of the Co–Co pairs at 5.50 Å and in none at 5.52 Å. The real crystal's pattern can be another.", "Spin–orbit coupling is added to the collinear state by second variation. In r²SCAN the spin moments within atomic spheres are Co ±1.62, Ir2 ±0.07 μB.", "The easiest direction is c. Spins along b cost 0.303 meV per magnetic atom more, and along a, the hardest, 0.400. The barrier between the first two is K = 0.42 MJ/m³, to within about 0.07 from the k-points and how they are summed.", "In meV per magnetic atom, the energy along b less that along c is made of +0.339 from spin–orbit coupling in second variation with smearing, −0.031 from removing the smearing and −0.005 from the dipolar fields between the atoms (without a sample's shape). Half the change in each element's spin–orbit energy is Nb −0.031, Co +0.082, Ir −0.144. That splits what two elements cause together equally between them, and would add up to the first part if second order were exact. Here the shares add up to −0.093, which is far from it, so they are at best a rough guide to which element causes the anisotropy.", "Orbital moments are means over a site's atoms, projected on orthogonalised (Löwdin) atomic orbitals, in second variation, and positive where parallel to the atom's spin.", "The dipolar part is summed over the spin density of the run without spin–orbit coupling. It leaves out each atom's field on itself, taking an atom to be all the points that lie nearest to it. With touching spheres as the atoms, it would be −0.004 meV per magnetic atom, in place of −0.005.", "In its projected form, r²SCAN sees the spin density only along the direction that is being tested, so a tilt of the spins away from that direction has no exchange field.", "By the DFT code's own check, second variation's spin–orbit part may be off even in sign, through terms of higher order in the coupling or too coarse a k-mesh.", "The finest k-mesh has 1,728 points. The directions' energies are summed on it by tetrahedra, which have no smearing but converge more slowly with the k-mesh. The density, the spin and orbital moments and the elements' shares have a Gaussian smearing of 0.1 eV. The PAW data and the cutoff, of 627 eV, are the defaults of the DFT code."]}, "run_times": {"this_property": ["r²SCAN single point (16 atoms, 216 k-points, spin-polarised): 90 s on 8 vCPUs (Intel Xeon).", "NumPy and SciPy, dipolar sum over the spin density: 8 s on 8 vCPUs (Intel Xeon).", "r²SCAN single point with force-theorem magnetic anisotropy, continued from the converged state (16 atoms, 216 k-points, 1,728-point k-mesh for the non-self-consistent bands, spin-polarised): 34 min on 8 vCPUs (Intel Xeon).", "Together these used 4.7 vCPU-hours."]}}